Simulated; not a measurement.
{"series": "4.92 guests per nm² at the asymmetric 35.4° boundary (1 -4 1)/(-11 -4 5) (Σ27) of Cu (fcc)", "what_changes": "the guest", "about": "These values are gathered from the members' own records, and the series may have further members that aren't given here. A pair of members is compared in the methods that have both. The methods disagree on it if two put it in opposite orders, each by more than any stated margin, and it's otherwise too close to tell if one is within that margin. Signs are counted likewise. A percentage is null where the mean size is within the margin. Agreement between methods doesn't show that they're right.", "quantities": [{"quantity": "the added specific resistance at 300 K, in fΩ m²", "methods_and_checks": ["Plane-wave DFT, of one flat boundary in a small repeat, which r²SCAN relaxed from learned potentials' proposals. Clean, it has about 0.17 fΩ m² in r²SCAN. A resistance is from the Landauer transmission, and leaves out the perfect crystals' ballistic one. We found no usable measurement of what a known amount of an impurity adds to a boundary's resistance. On elemental metals' clean boundaries this method missed its lab check, as in earlier studies, since real polycrystals resisted up to several times as much. These energies haven't been compared with measurements."], "members": [{"member": "C", "note": "Fewer than two of the independent searches ended on a form that r²SCAN puts within 0.03 J/m² of this one, so a lower one may well exist. ", "r²SCAN": 0.439, "PBEsol": 0.429, "LAK": 0.445}, {"member": "O", "note": "The host has changed its form, which the added resistance includes. With the guests taken out again, r²SCAN relaxes it to 0.37 eV a repeat above the clean form, where it has 0.182 fΩ m² against the clean form's 0.167. Fewer than two of the independent searches ended on a form that r²SCAN puts within 0.03 J/m² of this one, so a lower one may well exist. ", "r²SCAN": 0.58, "PBEsol": 0.554, "LAK": 0.593}], "agreement": {"margin": 0.003, "all methods": {"on_each_member's_sign": {"agree": 2, "disagree": 0}, "on_each_pair's_order": {"agree": 1, "disagree": 0}}, "PBEsol against r²SCAN": {"on_each_member's_sign": {"agree": 2, "disagree": 0}, "on_each_pair's_order": {"agree": 1, "disagree": 0}, "mean_difference": -0.018, "mean_absolute_difference_as_percent_of_the_mean_size": 3.5, "mean_absolute_difference_in_changes_between_members_as_percent_of_their_mean_size": 11.3}, "LAK against r²SCAN": {"on_each_member's_sign": {"agree": 2, "disagree": 0}, "on_each_pair's_order": {"agree": 1, "disagree": 0}, "mean_difference": 0.0095, "mean_absolute_difference_as_percent_of_the_mean_size": 1.9, "mean_absolute_difference_in_changes_between_members_as_percent_of_their_mean_size": 5.0}}}, {"quantity": "the segregation energy from the bulk, in eV for each guest, which favours the boundary if negative", "methods_and_checks": ["Plane-wave DFT, of one flat boundary in a small repeat, which r²SCAN relaxed from learned potentials' proposals. Clean, it has about 0.17 fΩ m² in r²SCAN. A resistance is from the Landauer transmission, and leaves out the perfect crystals' ballistic one. We found no usable measurement of what a known amount of an impurity adds to a boundary's resistance. On elemental metals' clean boundaries this method missed its lab check, as in earlier studies, since real polycrystals resisted up to several times as much. These energies haven't been compared with measurements."], "members": [{"member": "C", "note": "Fewer than two of the independent searches ended on a form that r²SCAN puts within 0.03 J/m² of this one, so a lower one may well exist. ", "r²SCAN": -1.28, "PBEsol": -1.22, "RPBE": -1.09}, {"member": "O", "note": "The host has changed its form, which the added resistance includes. With the guests taken out again, r²SCAN relaxes it to 0.37 eV a repeat above the clean form, where it has 0.182 fΩ m² against the clean form's 0.167. Fewer than two of the independent searches ended on a form that r²SCAN puts within 0.03 J/m² of this one, so a lower one may well exist. ", "r²SCAN": -1.38, "PBEsol": -1.38, "RPBE": -1.16}], "agreement": {"margin": 0.1, "all methods": {"on_each_member's_sign": {"agree": 2, "disagree": 0}, "on_each_pair's_order": {"agree": 0, "disagree": 0, "too_close_to_tell": 1}}, "PBEsol against r²SCAN": {"on_each_member's_sign": {"agree": 2, "disagree": 0}, "on_each_pair's_order": {"agree": 0, "disagree": 0, "too_close_to_tell": 1}, "mean_difference": 0.03, "mean_absolute_difference_as_percent_of_the_mean_size": 2.3, "mean_absolute_difference_in_changes_between_members_as_percent_of_their_mean_size": null}, "RPBE against r²SCAN": {"on_each_member's_sign": {"agree": 2, "disagree": 0}, "on_each_pair's_order": {"agree": 0, "disagree": 0, "too_close_to_tell": 1}, "mean_difference": 0.205, "mean_absolute_difference_as_percent_of_the_mean_size": 15.4, "mean_absolute_difference_in_changes_between_members_as_percent_of_their_mean_size": null}}}]}